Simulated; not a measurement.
{"formula": "Nb4Rh5As5", "space_group": "I-4", "property": "elastic stiffness", "method": {"name": "r²SCAN, from the stresses under strains of about 1% with the atoms relaxed, at 0 K", "program": "dft", "known_error": "In our tests of r²SCAN on semiconductors and insulators without moments, the bulk modulus was typically 6% from the measured one (167 crystals), and the shear modulus 4%, mostly too high (57)."}, "notes": ["The constants are the independent ones, in Voigt's notation, with x along a and y in the plane of a and b.", "The first three moduli are a polycrystal's, as Hill's means of Reuss's and Voigt's bounds, and they give the sound speeds and the Debye temperature. The hydrostatic bulk modulus is a single crystal's, in the limit of zero pressure. The minimum conductivity is Cahill's estimate of what vibrations alone would carry in the same solid fully disordered, at high temperature, and isn't the crystal's.", "An elastically stable crystal can still have unstable vibrations."], "values": {"bulk_modulus_GPa": 162, "shear_modulus_GPa": 54.2, "young_modulus_GPa": 146, "poisson_ratio": 0.35, "elastically_stable": true, "elastic_constants_GPa": {"C11": 221, "C12": 125, "C13": 137, "C33": 216, "C44": 70.4, "C66": 55.7, "C16": -13.4}, "density_g_per_cm3": 8.1, "hydrostatic_bulk_modulus_GPa": 162, "bulk_modulus_bounds_GPa": [162, 162], "shear_modulus_bounds_GPa": [52.0, 56.5], "universal_anisotropy_index": 0.44, "bulk_over_shear_modulus": 2.98, "young_moduli_along_x_y_z_GPa": [117, 117, 108], "linear_compressibilities_along_x_y_z_per_TPa": [2.12, 2.12, 1.95], "longitudinal_sound_speed_km_per_s": 5.37, "transverse_sound_speed_km_per_s": 2.59, "mean_sound_speed_km_per_s": 2.91, "debye_temperature_K": 328, "minimum_lattice_thermal_conductivity_W_per_m_K": 0.84}, "structure": {"cell": {"a": 9.31, "c": 5.96}, "sites": [["Nb", "8g", 0.0991, 0.2008, 0.2519], ["Rh", "2a", 0, 0, 0], ["Rh", "8g", 0.1063, 0.7108, 0.4863], ["As", "2c", 0, 0.5, 0.25], ["As", "8g", 0.0935, 0.2102, 0.7534]], "relaxed_in": "r²SCAN", "starting_structure": "a calculated one from the Open Quantum Materials Database"}, "ground_state": {"method": "r²SCAN", "program": "dft", "energy_above_hull_meV_per_atom": 17, "magnetic_order": "none"}, "notes_on_the_results": {"notes": ["The remaining notes are on the crystal's structure and ground state.", "At its size, the gap in r²SCAN is typically 20 to 40% too narrow, by our tests, and can be under half the real one."]}, "run_times": {"this_property": ["r²SCAN relaxation in a fixed cell for the elastic constants, 5 runs (14 atoms, 96 k-points): from 22 s (3 steps) to 74 s (5 steps) on 16 vCPUs, summing to 3.8 min."]}}